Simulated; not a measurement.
{"formula": "Li(NH3)BH4", "space_group": "Pnma", "property": "relaxed structure and formation energy", "method": {"name": "r²SCAN+rVV10", "program": "dft", "known_error": "On molecular and organic crystals with hydrogen in our tests, none with a Hubbard U, it put 14 formation energies 0.1 eV per atom below their measured enthalpies, and made volumes 5% too small, on average. Its competing phases and elements may have used one too. Put on one zero, their energies agreed within 0.13 meV per atom in nine of ten, but about one magnetic run in fifty ended in another state."}, "notes": ["A learned potential took the relaxation's first steps, and DFT finished it. No distortion of lower symmetry was looked for, except any that an order of spins or orbitals brings, so the crystal may be unstable against one.", "The hull is built from a list of measured and predicted phases of these elements, in the same method. Most of those were relaxed by a learned potential and then loosely by DFT, which in a few left the potential's cell as it was.", "The formation energy leaves out zero-point energy, which matters with so much hydrogen, and in our tests those of compounds rich in N–H bonds lay 0.06 to 0.19 eV per atom below their measured enthalpies.", "A label such as H1 counts that element's sites, in the structure's order.", "The formation energy is relative to bcc Li, α-rhombohedral B, N₂ molecules and H₂ molecules.", "Our list of phases has no other structure of this formula, so none was compared.", "The gap in r²SCAN+rVV10 is typically 20 to 30% too narrow, by our tests."], "structure": {"cell": {"a": 5.673, "b": 4.392, "c": 14.001}, "sites": [["Li", "4c", 0.1235, 0.25, 0.0737], ["B", "4c", 0.0785, 0.25, 0.8998], ["N", "4c", 0.4235, 0.25, 0.15], ["H", "4c", 0.2629, 0.25, 0.9454], ["H", "4c", 0.3876, 0.25, 0.2212], ["H", "4c", 0.408, 0.25, 0.5459], ["H", "8d", 0.0291, 0.0666, 0.3616], ["H", "8d", 0.0714, 0.0261, 0.8487]], "relaxed_in": "r²SCAN+rVV10", "before_relaxation": {"source": "a calculated one from the Materials Project", "space_group": "Pnma", "cell": {"a": 5.998, "b": 4.511, "c": 14.706}, "sites": [["Li", "4c", 0.1202, 0.25, 0.0728], ["B", "4c", 0.0807, 0.25, 0.9026], ["N", "4c", 0.4199, 0.25, 0.1429], ["H", "4c", 0.2567, 0.25, 0.9456], ["H", "4c", 0.3943, 0.25, 0.2119], ["H", "4c", 0.4199, 0.25, 0.5451], ["H", "8d", 0.0196, 0.0707, 0.3699], ["H", "8d", 0.0731, 0.0305, 0.8536]]}}, "values": {"formation_energy_eV_per_atom": -0.394, "energy_above_hull_meV_per_atom": 0, "cohesive_energy_eV_per_atom": 3.3, "band_gap_eV": 6.28, "gap_is_direct": true, "least_direct_gap_eV": 6.28, "density_g_per_cm3": 0.74, "volume_Å3_per_atom": 8.72, "magnetic_order": "none", "dimensions_of_bonding": 1, "is_polar": false, "nearest_neighbours_Å": {"N–H": 1.02, "B–H": 1.22, "Li–H": 1.96}, "neighbours": {"Li": "6 H at 1.96 to 2.24 Å and 1 N at 2.01 Å", "B": "4 H (2 at 1.22 and 2 at 1.23 Å)", "N": "3 H at 1.02 Å and 1 Li at 2.01 Å", "H1 and H5": "1 B at 1.22 to 1.23 Å and 1 Li at 1.96 to 1.97 Å", "H2 and H4": "1 N at 1.02 Å", "H3": "1 B at 1.23 Å and 3 Li (1 at 2.07 and 2 at 2.24 Å)"}, "shortest_distances_of_other_pairs_Å": {"Li–B": 2.45, "Li–Li": 3.32}, "lowest_mixture_of_other_formulas": [{"formula": "H2", "space_group": "I4/mmm", "share_of_atoms": 0.6, "formation_energy_eV_per_atom": -0.004, "structure_is_from": "the Materials Project"}, {"formula": "BN", "space_group": "P6_3/mmc", "share_of_atoms": 0.2, "formation_energy_eV_per_atom": -1.409, "structure_is_from": "the Materials Project"}, {"formula": "LiH", "space_group": "Fm-3m", "share_of_atoms": 0.2, "formation_energy_eV_per_atom": -0.48, "structure_is_from": "the Materials Project"}], "energy_above_that_mixture_meV_per_atom": -14}, "measured": ["Measured: density 0.673 g/cm³ (powder)."], "notes_on_the_results": {"notes": ["The strongest bonds, judged by their lengths, form chains, and the shortest contact between those is H–H at 2.17 Å. Between atoms other than H it is B–N at 3.65 Å.", "The relaxed crystal is itself among the listed phases, one from the Materials Project, and the Materials Project or the COD lists a sample in its space group.", "No moments survive from a start with parallel spins.", "The band gap is direct, at Γ."]}, "run_times": {"relaxation_and_ground_state": ["The learned potential PET-MAD, first guess at the structure, which DFT may not use (40 atoms): 17 s on 4 vCPUs (AMD EPYC).", "r²SCAN+rVV10 single point (40 atoms, 24 k-points, spin-polarised): 7 s on 16 vCPUs (Intel Xeon).", "r²SCAN+rVV10 relaxation, 2 runs (40 atoms): 24 s (112 k-points, 2 steps) and 29 s (24 k-points, 10 steps) on 4 vCPUs (Intel Xeon 6975P-C).", "r²SCAN+rVV10 single point with band energies, 2 runs (40 atoms, 24 k-points): 7 s (bands at 6 k-points) and 24 s (bands at 78 k-points) on 4 vCPUs (Intel Xeon).", "Together these used 8.6 vCPU-minutes."]}}